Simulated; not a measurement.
{"formula": "LiIO3", "space_group": "P6_3", "property": "orbital make-up of the electronic states", "method": {"name": "r²SCAN, with Löwdin's projections of the states", "program": "our DFT code", "known_error": "In our tests on 61 crystals, our DFT code and VASP agreed within 0.05 eV on a centre and 1 point on a share nine times in ten, but another choice of orbitals often changes a share by 10 to 60% of itself, and typically moves a centre by 0.1 eV, or by 0.3 for an early metal's d and 0.7 for a metal's p."}, "notes": ["Our DFT code projects the states on free atoms' orbitals, made orthogonal by Löwdin's method, and our own script averages over energy, so counts and shares are approximate.", "A shell's centre is the mean energy of the middle 80% of its filled states, over all its element's atoms, and its marks are the means around their 10% and 90% points. Its count includes its share of the bonds, so a formally empty shell has one too.", "What a shell has below the lowest energy that is counted, as in the 2s bands of N, O and F, is left out, so its count can be short.", "Energies are from the valence-band top, and states are counted down to −12 eV. A shell may have gaps between its marks, so its centre is a mean and needn't be a level. Weight in a distant band can pull a mark far out, and the centre too.", "The shares of the highest filled and the lowest empty state are means over any states that are degenerate with them. Those within 0.3 eV can differ, since a flatter band nearby can outweigh that state.", "The rest of the states lies in shells that aren't named, such as most elements' outer s, or in no orbital, as between the atoms. Most metals' empty p shells aren't projected on, so their neighbours' counts and shares take in part of that weight.", "These states are calculated without spin–orbit coupling, which would split I 5p.", "The remaining notes are on the crystal's structure and ground state.", "The gap in r²SCAN is typically 20 to 30% too narrow, by our tests."], "structure": {"cell": {"a": 5.477, "c": 5.142}, "sites": [["Li", "2a", 0, 0, 0], ["I", "2b", "1/3", "2/3", 0.0716], ["O", "6c", 0.0956, 0.7551, 0.2376]], "relaxed_in": "r²SCAN", "starting_structure": "a measured one from the Crystallography Open Database"}, "values": {"filled_shells": {"I 5p": {"electrons_per_atom": 2.2, "centre_eV": -4.71, "lower_mark_eV": -6.4, "upper_mark_eV": -2.1}, "O 2p": {"electrons_per_atom": 5.0, "centre_eV": -1.98, "lower_mark_eV": -5.1, "upper_mark_eV": -0.3}}, "shares_within_0.3_eV_of_the_valence_band_top_percent": {"O 2p": 87, "I 5p": 5, "the rest": 9}, "shares_within_0.3_eV_of_the_conduction_band_bottom_percent": {"I 5p": 54, "O 2p": 28, "the rest": 18}, "shares_of_the_highest_filled_state_percent": {"O 2p": 92, "I 5p": 2, "the rest": 6}, "shares_of_the_lowest_empty_state_percent": {"I 5p": 53, "O 2p": 27, "the rest": 20}}, "ground_state": {"method": "r²SCAN", "program": "our DFT code", "energy_above_hull_meV_per_atom": 0, "magnetic_order": "none"}, "run_times": {"this_property": ["Our DFT code, r²SCAN single point with density of states (10 atoms, 180 k-points, 1,584-point k-mesh for the density of states): 12 s on 16 vCPUs (AMD EPYC)."]}}